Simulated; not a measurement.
{"formula": "Ca4AuN2", "space_group": "Cmcm", "property": "Bader charges", "method": {"name": "r²SCAN, with Bader's analysis of the density", "program": "our DFT code", "known_error": "In our tests on over 100 crystals, our DFT code's and VASP's mean charges of an element differed by 0.01 e in the median, and by about 0.3 e at most, in perchlorates, where our DFT code's match a calculation with all the electrons."}, "notes": ["Sites are numbered by element in the order of the structure's list, and are given only where an element's atoms differ by 0.05 e or more.", "A Bader charge is not an oxidation state: in a salt it's usually smaller, and in an alloy it also counts how the atoms share the space.", "Our own script averages the atoms' charges, and gives any maximum of the density on a bond between two like atoms of a non-metal or metalloid to those atoms.", "Electrons between the atoms, as in an electride, count as an atom's unless the density has a maximum there.", "The values leave out spin–orbit coupling."], "structure": {"cell": {"a": 3.683, "b": 12.137, "c": 12.665}, "sites": [["Ca", "4a", 0, 0, 0], ["Ca", "4c", 0, 0.4249, 0.25], ["Ca", "8f", 0, 0.2583, 0.5971], ["Au", "4c", 0, 0.1188, 0.25], ["N", "8f", 0, 0.3642, 0.066]], "relaxed_in": "r²SCAN", "starting_structure": "a calculated one from the Alexandria database"}, "values": {"mean_charges_e": {"Ca": 1.37, "Au": -1.47, "N": -2.01}, "charges_of_unlike_sites_e": {"Ca1": 1.47, "Ca2": 1.32, "Ca3": 1.35}, "mean_basin_volumes_Å3": {"Ca": 14.4, "Au": 39.7, "N": 22.2}}, "ground_state": {"method": "r²SCAN", "program": "our DFT code", "energy_above_hull_meV_per_atom": 83, "magnetic_order": "none"}, "run_times": {"this_property": ["Our DFT code, r²SCAN single point with Bader charges (14 atoms, 324 k-points): 12 s on 16 vCPUs (AMD EPYC)."]}}